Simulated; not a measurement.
{"series": "Guests making the same hops into vacancies of amorphous WN: hop 2, between sites of W", "what_changes": "the guest", "about": "These values are gathered from the members' own records, and the series may have further members that aren't given here. A pair of members is compared in the methods that have both. The methods disagree on it if two put it in opposite orders, each by more than any stated margin, and it's otherwise too close to tell if one is within that margin. Signs are counted likewise. A percentage is null where the mean size is within the margin. Agreement between methods doesn't show that they're right.", "quantities": [{"quantity": "the energy of putting the guest on that site, against both elements, in eV", "methods_and_checks": ["Plane-wave PAW DFT, on paths that a learned potential proposed, in cells of 100 to 120 atoms that learned potentials quenched. The other methods are single points on them, and PBEsol's and RPBE's are scaled to their own volumes. This sort of host hasn't been checked. In metallic glasses, changes between guests in the main method's mean activation over the host's own atom missed those in measured activation energies of diffusion by 105% of their size. Sites differ, and one guest's barriers in one host scatter by a median 60% of their mean."], "members": [{"member": "Li", "r²SCAN": -0.67, "PBEsol": -0.36, "RPBE": -0.78}, {"member": "Be", "note": "With no vacancy beside it, the guest slid 1.0 Å off the site.", "PBEsol": 0.2, "RPBE": -0.29}, {"member": "B", "note": "With no vacancy beside it, the guest slid 1.5 Å off the site.", "r²SCAN": 0.12, "PBEsol": 0.5, "RPBE": -0.04}, {"member": "Na", "r²SCAN": 0.22, "PBEsol": 0.63, "RPBE": 0.27}, {"member": "Mg", "r²SCAN": -0.88, "PBEsol": -0.56, "RPBE": -0.83}, {"member": "Al", "r²SCAN": -0.43, "PBEsol": -0.18, "RPBE": -0.32}, {"member": "Si", "r²SCAN": 0.84, "PBEsol": 0.77, "RPBE": 0.68}, {"member": "P", "r²SCAN": 1.15, "PBEsol": 1.08, "RPBE": 1.02}, {"member": "K", "r²SCAN": 1.98, "PBEsol": 2.22, "RPBE": 2.09}, {"member": "Ti", "r²SCAN": -2.56, "PBEsol": -2.37, "RPBE": -2.41}, {"member": "V", "r²SCAN": -1.27, "PBEsol": -1.07, "RPBE": -1.18}, {"member": "Cr"}, {"member": "Mn"}, {"member": "Fe"}, {"member": "Co"}, {"member": "Ni"}, {"member": "Cu", "r²SCAN": 1.22, "PBEsol": 1.43, "RPBE": 1.01}, {"member": "Zn", "r²SCAN": 0.96, "PBEsol": 1.23, "RPBE": 0.92}, {"member": "Ga", "note": "With no vacancy beside it, the guest slid 1.1 Å off the site.", "r²SCAN": 1.09, "PBEsol": 1.22, "RPBE": 1.02}, {"member": "Ge", "r²SCAN": 1.77, "PBEsol": 1.61, "RPBE": 1.49}, {"member": "Y", "r²SCAN": -2.56, "PBEsol": -2.44, "RPBE": -2.44}, {"member": "Zr", "r²SCAN": -2.91, "PBEsol": -2.79, "RPBE": -2.78}, {"member": "Nb", "r²SCAN": -1.72, "PBEsol": -1.6, "RPBE": -1.62}, {"member": "Mo", "r²SCAN": -0.44, "PBEsol": -0.37, "RPBE": -0.41}, {"member": "Ru", "r²SCAN": 0.85, "PBEsol": 0.97, "RPBE": 0.78}, {"member": "Rh", "r²SCAN": 0.77, "PBEsol": 0.85, "RPBE": 0.61}, {"member": "Pd", "r²SCAN": 0.91, "PBEsol": 1.17, "RPBE": 0.69}, {"member": "Ag", "r²SCAN": 2.02, "PBEsol": 2.14, "RPBE": 1.74}, {"member": "In", "r²SCAN": 1.81, "PBEsol": 2.0, "RPBE": 1.9}, {"member": "Sn", "r²SCAN": 2.26, "PBEsol": 2.19, "RPBE": 2.07}, {"member": "Sb", "r²SCAN": 2.71, "PBEsol": 2.44, "RPBE": 2.37}, {"member": "La", "r²SCAN": -1.41, "PBEsol": -1.31, "RPBE": -1.45}, {"member": "Hf", "r²SCAN": -2.81, "PBEsol": -2.64, "RPBE": -2.61}, {"member": "Ta", "r²SCAN": -1.58, "PBEsol": -1.49, "RPBE": -1.48}, {"member": "Re", "r²SCAN": 0.67, "PBEsol": 0.73, "RPBE": 0.68}, {"member": "Ir", "note": "With no vacancy beside it, the guest slid 1.1 Å off the site.", "r²SCAN": 1.22, "PBEsol": 1.32, "RPBE": 1.13}, {"member": "Pt", "r²SCAN": 1.05, "PBEsol": 1.27, "RPBE": 0.8}, {"member": "Au", "r²SCAN": 1.96, "PBEsol": 2.16, "RPBE": 1.67}, {"member": "Bi", "r²SCAN": 3.36, "PBEsol": 3.03, "RPBE": 2.97}]}, {"quantity": "the guest's binding to the vacancy, positive where they attract, in eV", "methods_and_checks": ["Plane-wave PAW DFT, on paths that a learned potential proposed, in cells of 100 to 120 atoms that learned potentials quenched. The other methods are single points on them, and PBEsol's and RPBE's are scaled to their own volumes. This sort of host hasn't been checked. In metallic glasses, changes between guests in the main method's mean activation over the host's own atom missed those in measured activation energies of diffusion by 105% of their size. Sites differ, and one guest's barriers in one host scatter by a median 60% of their mean."], "members": [{"member": "Li", "r²SCAN": -0.78, "PBEsol": -0.74, "RPBE": -0.62}, {"member": "Be", "note": "The guest's places with and without the vacancy are 2.3 Å apart, so the difference between two sites would count as binding."}, {"member": "B", "note": "Its record lists a doubt.", "r²SCAN": -0.71, "PBEsol": -0.61, "RPBE": -0.64}, {"member": "Na", "r²SCAN": -0.66, "PBEsol": -0.61, "RPBE": -0.47}, {"member": "Mg", "note": "Its record lists a doubt.", "r²SCAN": -0.4, "PBEsol": -0.4, "RPBE": -0.3}, {"member": "Al", "note": "The guest's places with and without the vacancy are 2.1 Å apart, so the difference between two sites would count as binding."}, {"member": "Si", "note": "The guest's places with and without the vacancy are 1.2 Å apart, so the difference between two sites might count as binding."}, {"member": "P", "note": "The guest's places with and without the vacancy are 2.1 Å apart, so the difference between two sites would count as binding."}, {"member": "K", "note": "The guest's places with and without the vacancy are 1.6 Å apart, so the difference between two sites might count as binding."}, {"member": "Ti", "r²SCAN": -0.21, "PBEsol": -0.34, "RPBE": -0.19}, {"member": "V", "r²SCAN": -0.19, "PBEsol": -0.18, "RPBE": -0.13}, {"member": "Cr"}, {"member": "Mn"}, {"member": "Fe"}, {"member": "Co"}, {"member": "Ni"}, {"member": "Cu", "note": "The guest's places with and without the vacancy are 1.0 Å apart, so the difference between two sites might count as binding."}, {"member": "Zn", "note": "The guest's places with and without the vacancy are 2.1 Å apart, so the difference between two sites would count as binding."}, {"member": "Ga", "note": "The guest's places with and without the vacancy are 2.3 Å apart, so the difference between two sites would count as binding."}, {"member": "Ge", "note": "The guest's places with and without the vacancy are 1.2 Å apart, so the difference between two sites might count as binding."}, {"member": "Y", "r²SCAN": -0.01, "PBEsol": -0.17, "RPBE": 0.02}, {"member": "Zr", "r²SCAN": -0.05, "PBEsol": -0.23, "RPBE": -0.08}, {"member": "Nb", "r²SCAN": -0.06, "RPBE": -0.05}, {"member": "Mo", "r²SCAN": -0.21, "PBEsol": -0.19, "RPBE": -0.19}, {"member": "Ru", "r²SCAN": -0.25, "PBEsol": -0.16, "RPBE": -0.19}, {"member": "Rh", "note": "The guest's places with and without the vacancy are 1.3 Å apart, so the difference between two sites might count as binding."}, {"member": "Pd", "r²SCAN": -0.63, "PBEsol": -0.39, "RPBE": -0.6}, {"member": "Ag", "PBEsol": -0.11, "RPBE": -0.17}, {"member": "In", "note": "The guest's places with and without the vacancy are 2.0 Å apart, so the difference between two sites would count as binding."}, {"member": "Sn", "note": "The guest's places with and without the vacancy are 2.0 Å apart, so the difference between two sites would count as binding."}, {"member": "Sb", "note": "The guest's places with and without the vacancy are 1.9 Å apart, so the difference between two sites would count as binding."}, {"member": "La", "note": "The guest's places with and without the vacancy are 1.5 Å apart, so the difference between two sites might count as binding."}, {"member": "Hf", "r²SCAN": -0.07, "PBEsol": -0.22, "RPBE": -0.06}, {"member": "Ta", "r²SCAN": 0.05, "PBEsol": -0.05, "RPBE": 0.06}, {"member": "Re", "note": "Its record lists a doubt.", "r²SCAN": -0.03, "PBEsol": 0.02, "RPBE": 0.0}, {"member": "Ir", "note": "The guest's places with and without the vacancy are 1.4 Å apart, so the difference between two sites might count as binding."}, {"member": "Pt", "note": "Its record lists a doubt.", "r²SCAN": -0.41, "PBEsol": -0.33, "RPBE": -0.47}, {"member": "Au", "r²SCAN": -0.17, "PBEsol": -0.03, "RPBE": -0.24}, {"member": "Bi", "note": "The guest's places with and without the vacancy are 1.3 Å apart, so the difference between two sites might count as binding."}]}, {"quantity": "the hop's barrier, in eV", "methods_and_checks": ["Plane-wave PAW DFT, on paths that a learned potential proposed, in cells of 100 to 120 atoms that learned potentials quenched. The other methods are single points on them, and PBEsol's and RPBE's are scaled to their own volumes. This sort of host hasn't been checked. In metallic glasses, changes between guests in the main method's mean activation over the host's own atom missed those in measured activation energies of diffusion by 105% of their size. Sites differ, and one guest's barriers in one host scatter by a median 60% of their mean."], "members": [{"member": "Li", "note": "The guest hardly rests at its start, as its path rises by under 0.05 eV, on the band or in the single points."}, {"member": "Be", "note": "From both sites the guest relaxed to within 1 Å of one place, so it makes no hop between them."}, {"member": "B", "note": "Its record lists a doubt.", "r²SCAN": 1.32, "PBEsol": 1.16, "RPBE": 1.24}, {"member": "Na", "note": "The guest hardly rests at its start, as its path rises by under 0.05 eV, on the band or in the single points."}, {"member": "Mg", "note": "Its record lists a doubt.", "r²SCAN": 0.07, "PBEsol": 0.08, "RPBE": 0.1}, {"member": "Al", "note": "From both sites the guest relaxed to within 1 Å of one place, so it makes no hop between them."}, {"member": "Si", "r²SCAN": 0.07, "RPBE": 0.08}, {"member": "P", "note": "Its record lists a doubt.", "r²SCAN": 0.84, "PBEsol": 0.65, "RPBE": 0.7}, {"member": "K", "note": "From both sites the guest relaxed to within 1 Å of one place, so it makes no hop between them."}, {"member": "Ti", "r²SCAN": 0.29, "PBEsol": 0.23, "RPBE": 0.27}, {"member": "V", "r²SCAN": 0.51, "PBEsol": 0.51, "RPBE": 0.49}, {"member": "Cr"}, {"member": "Mn"}, {"member": "Fe"}, {"member": "Co"}, {"member": "Ni"}, {"member": "Cu", "note": "From both sites the guest relaxed to within 1 Å of one place, so it makes no hop between them."}, {"member": "Zn", "note": "From both sites the guest relaxed to within 1 Å of one place, so it makes no hop between them."}, {"member": "Ga", "note": "From both sites the guest relaxed to within 1 Å of one place, so it makes no hop between them."}, {"member": "Ge", "note": "From both sites the guest relaxed to within 1 Å of one place, so it makes no hop between them."}, {"member": "Y", "note": "From both sites the guest relaxed to within 1 Å of one place, so it makes no hop between them."}, {"member": "Zr", "r²SCAN": 0.43, "PBEsol": 0.34, "RPBE": 0.51}, {"member": "Nb", "r²SCAN": 0.68, "PBEsol": 0.66, "RPBE": 0.67}, {"member": "Mo", "r²SCAN": 0.94, "PBEsol": 0.84, "RPBE": 0.82}, {"member": "Ru", "r²SCAN": 0.93, "PBEsol": 0.89, "RPBE": 0.98}, {"member": "Rh", "r²SCAN": 0.62, "PBEsol": 0.6, "RPBE": 0.69}, {"member": "Pd", "note": "From both sites the guest relaxed to within 1 Å of one place, so it makes no hop between them."}, {"member": "Ag", "note": "From both sites the guest relaxed to within 1 Å of one place, so it makes no hop between them."}, {"member": "In", "note": "From both sites the guest relaxed to within 1 Å of one place, so it makes no hop between them."}, {"member": "Sn", "note": "From both sites the guest relaxed to within 1 Å of one place, so it makes no hop between them."}, {"member": "Sb", "note": "From both sites the guest relaxed to within 1 Å of one place, so it makes no hop between them."}, {"member": "La", "note": "From both sites the guest relaxed to within 1 Å of one place, so it makes no hop between them."}, {"member": "Hf", "r²SCAN": 0.37, "PBEsol": 0.3, "RPBE": 0.47}, {"member": "Ta", "r²SCAN": 0.44, "PBEsol": 0.46, "RPBE": 0.53}, {"member": "W", "r²SCAN": 0.85, "PBEsol": 0.78, "RPBE": 0.73}, {"member": "Re", "note": "Its record lists a doubt.", "r²SCAN": 1.26, "PBEsol": 1.11, "RPBE": 1.09}, {"member": "Ir", "r²SCAN": 0.91, "PBEsol": 0.85, "RPBE": 0.94}, {"member": "Pt", "note": "Its record lists a doubt.", "r²SCAN": 0.45, "PBEsol": 0.26, "RPBE": 0.53}, {"member": "Au", "note": "From both sites the guest relaxed to within 1 Å of one place, so it makes no hop between them."}, {"member": "Bi", "note": "From both sites the guest relaxed to within 1 Å of one place, so it makes no hop between them."}]}, {"quantity": "the energy of forming the vacancy beside the guest and making the hop, over that for the host's own atom, in eV", "methods_and_checks": ["Plane-wave PAW DFT, on paths that a learned potential proposed, in cells of 100 to 120 atoms that learned potentials quenched. The other methods are single points on them, and PBEsol's and RPBE's are scaled to their own volumes. This sort of host hasn't been checked. In metallic glasses, changes between guests in the main method's mean activation over the host's own atom missed those in measured activation energies of diffusion by 105% of their size. Sites differ, and one guest's barriers in one host scatter by a median 60% of their mean."], "members": [{"member": "Li", "note": "The guest hardly rests at its start, as its path rises by under 0.05 eV, on the band or in the single points."}, {"member": "Be", "note": "From both sites the guest relaxed to within 1 Å of one place, so it makes no hop between them."}, {"member": "B", "note": "Its record lists a doubt.", "r²SCAN": 1.18, "PBEsol": 0.99, "RPBE": 1.15}, {"member": "Na", "note": "The guest hardly rests at its start, as its path rises by under 0.05 eV, on the band or in the single points."}, {"member": "Mg", "note": "Its record lists a doubt.", "r²SCAN": -0.38, "PBEsol": -0.3, "RPBE": -0.33}, {"member": "Al", "note": "From both sites the guest relaxed to within 1 Å of one place, so it makes no hop between them."}, {"member": "Si", "note": "The guest's places with and without the vacancy are 1.2 Å apart, so the difference between two sites might count as binding."}, {"member": "P", "note": "The guest's places with and without the vacancy are 2.1 Å apart, so the difference between two sites would count as binding."}, {"member": "K", "note": "From both sites the guest relaxed to within 1 Å of one place, so it makes no hop between them."}, {"member": "Ti", "r²SCAN": -0.35, "PBEsol": -0.21, "RPBE": -0.26}, {"member": "V", "r²SCAN": -0.15, "PBEsol": -0.08, "RPBE": -0.11}, {"member": "Cr"}, {"member": "Mn"}, {"member": "Fe"}, {"member": "Co"}, {"member": "Ni"}, {"member": "Cu", "note": "From both sites the guest relaxed to within 1 Å of one place, so it makes no hop between them."}, {"member": "Zn", "note": "From both sites the guest relaxed to within 1 Å of one place, so it makes no hop between them."}, {"member": "Ga", "note": "From both sites the guest relaxed to within 1 Å of one place, so it makes no hop between them."}, {"member": "Ge", "note": "From both sites the guest relaxed to within 1 Å of one place, so it makes no hop between them."}, {"member": "Y", "note": "From both sites the guest relaxed to within 1 Å of one place, so it makes no hop between them."}, {"member": "Zr", "r²SCAN": -0.37, "PBEsol": -0.2}, {"member": "Nb", "r²SCAN": -0.11, "PBEsol": 0.02, "RPBE": -0.02}, {"member": "Mo", "r²SCAN": 0.3, "PBEsol": 0.24, "RPBE": 0.28}, {"member": "Ru", "r²SCAN": 0.33, "PBEsol": 0.27, "RPBE": 0.44}, {"member": "Rh", "note": "The guest's places with and without the vacancy are 1.3 Å apart, so the difference between two sites might count as binding."}, {"member": "Pd", "note": "From both sites the guest relaxed to within 1 Å of one place, so it makes no hop between them."}, {"member": "Ag", "note": "From both sites the guest relaxed to within 1 Å of one place, so it makes no hop between them."}, {"member": "In", "note": "From both sites the guest relaxed to within 1 Å of one place, so it makes no hop between them."}, {"member": "Sn", "note": "From both sites the guest relaxed to within 1 Å of one place, so it makes no hop between them."}, {"member": "Sb", "note": "From both sites the guest relaxed to within 1 Å of one place, so it makes no hop between them."}, {"member": "La", "note": "From both sites the guest relaxed to within 1 Å of one place, so it makes no hop between them."}, {"member": "Hf", "r²SCAN": -0.41, "PBEsol": -0.26, "RPBE": -0.2}, {"member": "Ta", "r²SCAN": -0.45, "PBEsol": -0.27, "RPBE": -0.25}, {"member": "Re", "note": "Its record lists a doubt.", "r²SCAN": 0.44, "PBEsol": 0.31, "RPBE": 0.36}, {"member": "Ir", "note": "The guest's places with and without the vacancy are 1.4 Å apart, so the difference between two sites might count as binding."}, {"member": "Pt", "note": "Its record lists a doubt.", "r²SCAN": 0.02, "PBEsol": -0.19, "RPBE": 0.27}, {"member": "Au", "note": "From both sites the guest relaxed to within 1 Å of one place, so it makes no hop between them."}, {"member": "Bi", "note": "From both sites the guest relaxed to within 1 Å of one place, so it makes no hop between them."}]}]}